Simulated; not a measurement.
{"material": "ZrB₂ on GaN(000-1)", "family": "contacts to nitride semiconductors", "design": {"semiconductor": "GaN", "face": "(000-1)", "contact": "ZrB2"}, "name": "ZrB₂ on GaN(000-1)", "semiconductor": "GaN", "semiconductor_face": "(000-1)", "contact": "ZrB2", "contact_structure": "AlB₂ type", "contact_space_group": "P6/mmm", "spin": "none, so any magnetic order is left out", "terminating_element": null, "segregated_element": null, "method": "Periodic cells of alternating semiconductor and contact, each with two interfaces and its own orientation of the contact, which takes the strain. The learned potential PET-MAD chose each cell's endings and arrangement. Our DFT code then relaxed all but the semiconductor's middle in r²SCAN (PAW, 480 eV). A barrier joins r²SCAN's Fermi level to the bulk's HSE06 band edges through the electrostatic potential in that middle, with spin–orbit coupling in the valence edge. It is the named face's, and the interface energy is the mean of that face's and the opposite one's. The interface energy is against the bulk semiconductor and the strained contact, whose strain energy is the learned potential's, at the chemical potentials given, which are in the middle of any range that is left free, and against the pure element for any added atoms. That with no reservoir has each cell at the potentials that favour it least, of those that the two crystals allow. A relaxation has settled once its forces are under 0.12 eV/Å and the next step promises under 0.03 eV, or once they are under 0.35 eV/Å and two steps have gained under 0.03 eV.", "check_against_measurements": {"summary": "This method failed its comparison with measurements on such contacts. Against published electron barriers of 13 contacts on GaN and AlN, it was 1.16 eV off (root mean square), though studies of n-type and p-type layers differ by more than that among themselves. Within one study, the difference between two contacts was 1.00 eV off, which is worse than the 0.42 eV of predicting none. AlGaN₂, BN, most compounds and interface energies are unchecked. That comparison came before the search was made to favour stoichiometric faces, and a rerun of most of its cases was still worse than predicting none. The calculated gaps of GaN and AlN are 3.15 and 5.61 eV, against a measured 3.43 (Liu et al., MRS Proceedings) and 6.02 (Physical Review B 82, 075208, 2010). So these values are this method's, and aren't known to be a real contact's.", "properties": {}}, "notes": ["with one cell, the barrier is that of the arrangement found, and another search could give a different one", "on this polar face the barrier is rough, as the potential's slope in the semiconductor's middle is followed in a straight line to the face", "every interface is clean and at 0 K; the search lets the outer 3 to 4 Å of each crystal mix, which for a reactive metal can take up most or all of the contact, as that may be only 11 Å thick", "the search is short and can miss the lowest arrangement, and the barriers have no image lowering or band bending", "the k-mesh is shifted to leave out the zone's centre, so states at a band's very edge aren't sampled; a negative barrier means that the Fermi level lies in the band, and its size is rough", "VASP supplied the band edges' small steps from the k-mesh to the true extrema, and the spin–orbit shift", "in choosing the cells, any more or less N than a stoichiometric face has was priced at whichever end of the semiconductor's range of chemical potentials favours it least", "the search could add or remove outer atoms, so the element that meets the contact needn't be the one that usually ends this face"], "caution": "Some of these results are doubtful; see the notes after them.", "electron_barrier_eV": -1.17, "hole_barrier_eV": 4.32, "hse06_band_gap_eV": 3.15, "interface_energy_J_per_m2": 0.39, "interface_energy_with_no_reservoir_J_per_m2": 2.44, "values_are": "means over the cells", "cells_without_a_result": 0, "barrier_standard_error_eV": 0.27, "barrier_standard_error_is": "from the 0.27 eV by which such a contact's cells usually scatter", "chemical_potentials_against_the_elements_eV": {"Ga": -0.65, "N": -0.65, "Zr": -1.6, "B": -0.8}, "cells": [{"contact_face": "(0001)", "contact_strains_percent": [0.7, 0.7], "area_angstrom2": 26.4, "formula": "B24Ga24N27Zr15", "electron_barrier_eV": -1.17, "hole_barrier_eV": 4.32, "interface_energy_J_per_m2": 0.39, "rough_electron_barrier_at_the_opposite_face_eV": 1.8, "k_mesh": [6, 6, 1], "largest_force_eV_per_angstrom": 0.093, "relaxation_settled": true, "thickest_mixed_layer_angstrom": 0.0, "contact_atoms": 39, "contact_atoms_over_3.6_angstrom_from_the_semiconductors": 24, "structure_from_the_learned_potential": {"lattice_angstrom": [[4.783, 2.761, 0.0], [-4.783, 2.761, 0.0], [0.005, 1.855, 37.844]], "species": ["B", "B", "B", "B", "B", "B", "Zr", "Zr", "Zr", "N", "N", "N", "Ga", "Ga", "Ga", "N", "N", "N", "Ga", "Ga", "Ga", "N", "N", "N", "Ga", "Ga", "Ga", "N", "N", "N", "Ga", "Ga", "Ga", "N", "N", "N", "Ga", "Ga", "Ga", "N", "N", "N", "Ga", "Ga", "Ga", "N", "N", "N", "Ga", "Ga", "Ga", "N", "N", "N", "Ga", "Ga", "Ga", "N", "N", "N", "Zr", "Zr", "Zr", "B", "B", "B", "B", "B", "B", "Zr", "Zr", "Zr", "B", "B", "B", "B", "B", "B", "Zr", "Zr", "Zr", "B", "B", "B", "B", "B", "B", "Zr", "Zr", "Zr"], "cartesian_positions_angstrom": [[3.186, 3.677, -13.017], [1.592, 0.916, -13.017], [-0.002, 3.677, -13.017], [1.592, 4.596, -12.965], [-0.002, 1.835, -12.965], [3.186, 1.835, -12.965], [-1.596, 2.759, -11.106], [4.781, 2.759, -11.105], [1.593, 2.759, -11.105], [-0.001, 3.676, -10.032], [3.188, 3.676, -10.032], [-3.189, 3.676, -10.032], [0.001, 3.678, -8.09], [1.595, 0.916, -8.09], [-1.593, 0.916, -8.09], [1.594, 2.757, -7.464], [0.0, -0.004, -7.464], [-1.594, 2.757, -7.463], [-1.593, 2.76, -5.504], [0.001, -0.001, -5.504], [1.595, 2.76, -5.504], [-3.188, 3.68, -4.874], [3.189, 3.68, -4.874], [-0.0, 3.68, -4.874], [-3.188, 3.682, -2.917], [3.188, 3.682, -2.917], [0.0, 3.682, -2.917], [-1.594, 2.761, -2.277], [0.0, 0.0, -2.277], [1.594, 2.761, -2.277], [-1.594, 2.761, -0.32], [0.0, 0.0, -0.32], [1.594, 2.761, -0.32], [-3.188, 3.682, 0.32], [3.188, 3.682, 0.32], [0.0, 3.682, 0.32], [-3.188, 3.682, 2.277], [3.188, 3.682, 2.277], [0.0, 3.682, 2.277], [-1.594, 2.761, 2.917], [0.0, 0.0, 2.917], [1.594, 2.761, 2.917], [-1.593, 2.765, 4.848], [0.001, 0.004, 4.848], [1.595, 2.765, 4.848], [-3.188, 3.684, 5.522], [3.189, 3.684, 5.522], [0.0, 3.685, 5.522], [1.594, 0.926, 7.439], [-1.595, 0.926, 7.439], [-0.0, 3.687, 7.439], [1.594, 2.766, 8.122], [-1.595, 2.766, 8.122], [-4.783, 2.766, 8.122], [1.596, 2.768, 10.017], [0.002, 0.007, 10.017], [-1.592, 2.768, 10.017], [-1.593, 0.926, 10.806], [1.596, 0.926, 10.806], [0.001, 3.687, 10.806], [1.593, 4.606, 12.534], [-0.001, 1.845, 12.534], [-1.595, 4.606, 12.534], [3.188, 3.685, 14.218], [-0.0, 3.685, 14.218], [-3.189, 3.685, 14.218], [-4.782, 2.766, 14.219], [-1.594, 2.766, 14.219], [1.595, 2.766, 14.219], [-3.188, 1.846, 15.984], [3.189, 1.846, 15.984], [0.001, 1.846, 15.984], [1.596, 2.767, 17.766], [0.001, 3.686, 17.765], [-1.593, 2.767, 17.766], [1.595, 0.925, 17.765], [0.001, 0.006, 17.766], [-1.593, 0.925, 17.765], [-3.187, 1.847, 19.539], [3.19, 1.847, 19.539], [0.002, 1.847, 19.539], [1.596, 2.769, 21.306], [0.002, 3.688, 21.311], [-1.592, 2.769, 21.306], [1.596, 0.927, 21.311], [0.002, 0.008, 21.306], [-1.592, 0.927, 21.311], [-3.186, 1.848, 23.08], [3.191, 1.848, 23.08], [0.002, 1.848, 23.08]]}, "structure_relaxed_in_r2scan": {"lattice_angstrom": [[4.783, 2.761, 0.0], [-4.783, 2.761, 0.0], [0.002, 1.86, 37.857]], "species": ["B", "B", "B", "B", "B", "B", "Zr", "Zr", "Zr", "N", "N", "N", "Ga", "Ga", "Ga", "N", "N", "N", "Ga", "Ga", "Ga", "N", "N", "N", "Ga", "Ga", "Ga", "N", "N", "N", "Ga", "Ga", "Ga", "N", "N", "N", "Ga", "Ga", "Ga", "N", "N", "N", "Ga", "Ga", "Ga", "N", "N", "N", "Ga", "Ga", "Ga", "N", "N", "N", "Ga", "Ga", "Ga", "N", "N", "N", "Zr", "Zr", "Zr", "B", "B", "B", "B", "B", "B", "Zr", "Zr", "Zr", "B", "B", "B", "B", "B", "B", "Zr", "Zr", "Zr", "B", "B", "B", "B", "B", "B", "Zr", "Zr", "Zr"], "cartesian_positions_angstrom": [[3.188, 3.668, -13.021], [1.593, 0.907, -13.021], [-0.001, 3.668, -13.021], [1.593, 4.588, -12.973], [-0.001, 1.826, -12.973], [3.188, 1.826, -12.973], [-1.595, 2.744, -11.128], [4.782, 2.744, -11.128], [1.593, 2.744, -11.128], [-0.001, 3.676, -10.029], [3.188, 3.676, -10.029], [-3.189, 3.676, -10.029], [-0.0, 3.686, -8.104], [1.594, 0.925, -8.104], [-1.595, 0.925, -8.104], [1.594, 2.766, -7.452], [-0.0, 0.004, -7.452], [-1.595, 2.766, -7.452], [-1.594, 2.763, -5.512], [-0.0, 0.002, -5.512], [1.594, 2.764, -5.512], [-3.188, 3.684, -4.857], [3.188, 3.684, -4.857], [-0.0, 3.684, -4.857], [-3.188, 3.682, -2.917], [3.188, 3.682, -2.917], [0.0, 3.682, -2.917], [-1.594, 2.761, -2.277], [0.0, 0.0, -2.277], [1.594, 2.761, -2.277], [-1.594, 2.761, -0.32], [0.0, 0.0, -0.32], [1.594, 2.761, -0.32], [-3.188, 3.682, 0.32], [3.188, 3.682, 0.32], [0.0, 3.682, 0.32], [-3.188, 3.682, 2.277], [3.188, 3.682, 2.277], [0.0, 3.682, 2.277], [-1.594, 2.761, 2.917], [0.0, 0.0, 2.917], [1.594, 2.761, 2.917], [-1.594, 2.762, 4.854], [0.0, 0.001, 4.854], [1.594, 2.762, 4.854], [-3.188, 3.683, 5.517], [3.189, 3.683, 5.517], [0.0, 3.683, 5.517], [1.595, 0.923, 7.45], [-1.594, 0.923, 7.45], [0.0, 3.684, 7.45], [1.595, 2.764, 8.115], [-1.594, 2.764, 8.115], [-4.782, 2.764, 8.115], [1.595, 2.765, 10.044], [0.001, 0.004, 10.044], [-1.594, 2.765, 10.044], [-1.594, 0.924, 10.787], [1.595, 0.924, 10.787], [0.001, 3.685, 10.787], [1.595, 4.609, 12.553], [0.001, 1.848, 12.553], [-1.593, 4.609, 12.553], [3.189, 3.688, 14.236], [0.001, 3.688, 14.236], [-3.188, 3.688, 14.236], [-4.782, 2.766, 14.247], [-1.593, 2.766, 14.247], [1.595, 2.766, 14.247], [-3.187, 1.847, 15.997], [3.189, 1.847, 15.997], [0.001, 1.847, 15.997], [1.595, 2.767, 17.779], [0.001, 3.686, 17.772], [-1.593, 2.767, 17.779], [1.595, 0.924, 17.772], [0.001, 0.005, 17.779], [-1.593, 0.924, 17.772], [-3.187, 1.845, 19.549], [3.19, 1.845, 19.549], [0.001, 1.845, 19.549], [1.595, 2.766, 21.311], [0.001, 3.685, 21.314], [-1.593, 2.766, 21.311], [1.595, 0.923, 21.314], [0.001, 0.005, 21.311], [-1.593, 0.923, 21.314], [-3.187, 1.845, 23.073], [3.19, 1.845, 23.073], [0.001, 1.845, 23.073]]}}], "notes_on_the_results": {"notes": ["in cell 1 the two interfaces together hold much more N than the semiconductor's formula gives, as the search could add and remove atoms; a real contact with less N to draw on could have another barrier", "at electron barriers under 0.29 eV the Fermi level is inside r²SCAN's own conduction band, whose electrons may hold the barrier up", "the search could add or remove atoms at the chemical potentials given, as if from a reservoir, and the interface energy includes what that gained; had the two crystals been their only source, with pure elements left over, the same cells would give 2.44 J/m², or less if those elements reacted in turn"]}, "run_times": ["structure search with the learned potential PET-MAD, 2 runs (90 to 210 atoms): 531 to 954 s each on 16 vCPUs (AMD EPYC).", "r²SCAN relaxation in our DFT code (90 atoms): 130 s on 16 vCPUs (Intel Xeon).", "r²SCAN single point in our DFT code (90 atoms): 414 s on 16 vCPUs (Intel Xeon)."]}